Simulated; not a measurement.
{"formula": "Ni2FeGeO6", "space_group": "P1", "property": "refractive index and optical absorption", "method": {"name": "r²SCAN+U by independent particles, moved to HSE06's gap, without excitons, local fields, phonons or spin–orbit coupling", "program": "dft", "known_error": "We have no test on magnets, and in our tests on 54 other crystals with direct gaps over 1.2 eV, it missed the refractive index measured below the gap by 3% on average."}, "notes": ["The onsets share the error of HSE06's gap. In our tests on 44 magnetic insulators of 3d metals, HSE06 missed the measured gap, mostly an edge of absorption, by 0.7 eV on average, and was usually too wide.", "The remaining notes are on the crystal's structure and ground state.", "In our tests on oxides, the gap in r²SCAN with a U missed measured ones by 0.5 eV on average, and was about as often too wide as too narrow.", "r²SCAN+U can choose the wrong magnetic order, or give one to a crystal that really has none."], "caution": "Some of these results are doubtful; see the notes after them.", "values": {"refractive_index_at_long_wavelengths": 2.44, "electronic_permittivity": 5.94, "refractive_index_at_589_nm": 3.02, "refractive_index_at_589_nm_by_polarisation": {"at 57° from b": 2.37, "at 7° from c": 3.1, "at 15° from a": 3.49}, "birefringence_at_long_wavelengths": 0.433, "birefringence_at_589_nm": 1.127, "abbe_number": null, "onset_of_direct_absorption_at_1_per_μm_eV": 2.11, "onset_above_band_gap_eV": 0.05, "onset_of_direct_absorption_at_10_per_μm_eV": 2.25, "direct_absorption_at_589_nm_per_μm": 0.98, "efficiency_of_an_ideal_solar_cell_0.5_μm_thick_by_direct_absorption_percent": 20.1}, "structure": {"cell": {"a": 4.903, "b": 4.94, "c": 5.297, "alpha": 62.76, "beta": 89.77, "gamma": 61.31}, "sites": [["Ni", "1a", 0, 0, 0], ["Ni", "1a", 0.4908, 0.0209, 0.4693], ["Fe", "1a", 0.2074, 0.5914, 0.6063], ["Ge", "1a", 0.6923, 0.6103, 0.0765], ["O", "1a", 0.0664, 0.1421, 0.2629], ["O", "1a", 0.2937, 0.1032, 0.7978], ["O", "1a", 0.4214, 0.5109, 0.2845], ["O", "1a", 0.5954, 0.512, 0.7916], ["O", "1a", 0.798, 0.797, 0.2692], ["O", "1a", 0.9008, 0.8094, 0.7978]], "relaxed_in": "r²SCAN+U (U = 2.4 eV on Ni and 2.5 eV on Fe)", "starting_structure": "a calculated one from the Alexandria database"}, "ground_state": {"method": "r²SCAN+U", "program": "dft", "energy_above_hull_meV_per_atom": 69, "magnetic_order": "antiferromagnetic"}, "notes_on_the_results": {"notes": ["Every transition is moved up by 1.37 eV, which makes the least direct gap 2.06 eV, as in HSE06. That is also its band gap, to within 0.02 eV.", "The transition across r²SCAN+U's least direct gap is weak: its Kane energy 2|p|²/m is 0.02 eV, as a mean over polarisations. No transition at that point up to 3.0 eV higher has a mean Kane energy of 1 eV.", "Some polarisation reaches 1 per μm at 2.08 eV, and at 2.20 eV all of them do, a spread of 0.12 eV. The first polarisation lies at 26° from b and the last at 62° from b, 63° apart.", "Up to 9 eV, the mean ε₂, smoothed by 0.1 eV, has peaks of 6.8 at 2.6 eV and 5.0 at 5.6 eV.", "Light of 589 nm lies above the direct gap, so the index there is the real part of a complex one, which we haven't tested and which can change fast with the wavelength. The mean index rises by 0.3280 from 656 to 486 nm, for an Abbe number of 6.2, which doesn't count, since the crystal absorbs at or near those wavelengths.", "Sunlight (AM1.5G) offers 13.4 mA/cm² above the band gap of 2.05 eV, of which a film 500 nm thick on a mirror, with no reflection at its front, absorbs 12.4. With only the radiative loss of a perfect absorber with that gap, a film's efficiency would be 20.1%. That is as uncertain as the absorption near the edge.", "The shift exceeds the gap that it corrects, so the strength of the absorption near the edge is uncertain. Where that absorption is strong, the index is uncertain too, even at long wavelengths. In a magnet one shift for all transitions is crude, and those within an ion's own shell, which colour many such crystals, are missing."]}, "run_times": {"this_property": ["HSE06 single point with band energies (20 atoms, 40 k-points, bands at 6 k-points, spin-polarised): 96 s on 16 vCPUs (AMD EPYC).", "r²SCAN+U single point with independent-particle optics, 2 runs (20 atoms, 200 k-points, spin-polarised): 1.9 min (1 k-point for the optics, 55 empty bands) and 35 min (78 empty bands, k·p interpolation between the k-points) on 16 vCPUs (AMD EPYC).", "Together these used 10 vCPU-hours."]}}